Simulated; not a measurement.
{"material": "amorphous As₃₂Ge₂₄Te₄₄", "nominal_atomic_percent": {"As": 32.0, "Ge": 24.0, "Te": 44.0}, "how_its_cells_were_made": "A learned potential (a NEP) cooled 6 melts of about 100 atoms (starting temperature 1200 K) at 0.7 K/ps, under 0.3 GPa, and another, PET-MAD, annealed them. VASP, in r²SCAN+rVV10 without spin, then relaxed each glass's atoms and volume at 0 K. The melts were cooled under a load, which was chosen to bring six trial glasses near their measured densities. So fast a quench leaves more disorder than a real glass has, and the composition may really crystallise or unmix.", "cell": "Number 3 of 6. One cell's values scatter about the glass's.", "atoms_in_the_cell": {"As": 32, "Ge": 24, "Te": 44}, "structure": {"method": "A learned potential's quench, last relaxed in r²SCAN+rVV10 by our DFT code.", "cubic_cell_side_angstrom": 14.603, "positions_angstrom": {"As": [[0.69, 14.34, 4.34], [5.52, 8.01, 2.02], [5.77, 5.81, 12.88], [0.42, 8.42, 11.48], [9.12, 12.94, 5.72], [13.94, 2.45, 10.2], [9.28, 4.53, 8.75], [10.2, 4.46, 3.02], [4.58, 4.13, 3.36], [1.29, 8.87, 1.88], [0.01, 7.12, 13.59], [5.95, 3.89, 11.24], [13.16, 0.05, 5.56], [6.18, 4.34, 0.25], [0.97, 0.96, 9.08], [1.94, 0.46, 11.3], [12.29, 1.48, 2.34], [4.85, 11.9, 12.01], [8.04, 1.24, 3.17], [12.71, 8.55, 14.15], [13.74, 4.99, 12.69], [12.53, 11.58, 10.74], [10.72, 3.5, 5.2], [4.17, 10.28, 13.79], [13.43, 9.15, 1.9], [5.9, 12.71, 8.07], [1.76, 9.99, 4.07], [9.76, 0.76, 4.94], [11.57, 14.16, 3.69], [10.3, 11.0, 11.62], [6.72, 8.6, 4.14], [10.24, 8.49, 11.45]], "Ge": [[1.5, 6.64, 2.89], [7.15, 6.21, 1.54], [8.7, 0.03, 10.3], [6.26, 0.9, 13.7], [3.69, 3.82, 10.26], [12.41, 5.58, 10.66], [12.3, 13.95, 11.54], [6.92, 5.1, 9.26], [8.42, 13.72, 1.93], [11.32, 6.82, 0.62], [8.03, 10.0, 0.39], [0.81, 12.1, 3.3], [8.87, 8.37, 9.28], [3.48, 3.89, 1.07], [8.06, 12.04, 3.74], [10.75, 13.59, 0.8], [3.97, 6.51, 3.27], [7.13, 14.08, 6.5], [3.89, 5.29, 6.75], [4.64, 10.76, 7.08], [7.85, 12.3, 9.54], [0.66, 11.93, 8.36], [0.03, 9.05, 5.54], [3.74, 13.58, 9.02]], "Te": [[8.14, 2.71, 14.2], [13.11, 3.02, 4.38], [12.43, 8.16, 10.05], [3.42, 10.96, 9.94], [10.01, 4.8, 11.26], [4.16, 7.66, 5.63], [0.3, 6.51, 5.23], [2.88, 6.03, 9.07], [3.03, 12.91, 2.1], [0.8, 9.29, 7.98], [4.08, 1.33, 0.53], [8.8, 7.34, 14.36], [9.91, 6.72, 7.51], [12.81, 12.28, 6.9], [11.71, 6.64, 3.13], [10.18, 0.06, 13.0], [12.01, 0.79, 9.39], [5.84, 0.51, 4.48], [10.49, 10.98, 14.32], [2.32, 12.12, 14.19], [14.41, 0.1, 12.9], [3.17, 8.49, 12.19], [2.7, 12.7, 6.58], [12.22, 10.08, 5.36], [5.59, 11.05, 4.21], [6.02, 3.87, 7.11], [3.32, 6.01, 13.93], [0.81, 4.56, 1.52], [2.09, 3.01, 12.13], [2.61, 3.71, 5.01], [13.38, 4.39, 8.54], [6.55, 13.13, 0.2], [9.13, 10.6, 7.93], [7.08, 10.66, 11.46], [6.13, 0.49, 11.11], [14.45, 10.84, 12.41], [6.38, 7.63, 9.52], [7.99, 5.53, 3.88], [11.78, 4.43, 14.3], [13.51, 11.75, 1.57], [9.09, 9.72, 2.96], [0.1, 0.57, 1.89], [3.3, 2.07, 8.35], [8.32, 1.28, 7.9]]}}, "density": {"method": "The volume that VASP's r²SCAN+rVV10 gave after the learned potential's quench.", "known_error": "It was about 4% under the measured density in 32 chalcogenide glasses and films.", "g_per_cm3": 5.2}, "thermal_conductivity": {"method": "Calculated by the harmonic theory of Allen and Feldman, in r²SCAN+rVV10 without spin, by our plane-wave PAW DFT code. That relaxed the cell's atoms again at its volume, to 0.003 eV/Å, and found its force constants by perturbation theory, at 300 eV and Γ. They were interpolated to 4×4×4 wavevectors. The long-ranged forces of the Born charges are left out in this cell, where the filled and empty levels at that k-point, which may be a defect's, lie within 0.5 eV, and the levels there are smeared by 0.05 eV. A mode's diffusivity sums its couplings to the others by the heat flux, and we gave that sum's delta function a Gaussian's standard deviation of 0.35 meV, which is four spacings of the lower half of the modes. The modes have Bose–Einstein statistics, and the structure is frozen at every temperature. Anharmonicity, the long free paths of sound waves, any electrons' heat and a film's interfaces are left out.", "known_error": "It usually reads low, and it failed its check on changes. For about 35 chalcogenide glasses and films at room temperature, it gave a median of about 0.75 of the measured value, and 0.6 to 1.15 for eight in ten. Most bulk selenides read about 0.7, as did Ge₂Sb₂Te₅, the best-measured film, while one laboratory's films and two Te-rich glasses mostly read high. It followed the changes among bulk Ge–Ga–Se glasses, but among like tellurides it did worse than assuming none. Other temperatures are unchecked, and many such glasses soften or crystallise below 600 K.", "at_300_k_w_per_m_k": 0.14, "along_x_y_and_z_at_300_k_w_per_m_k": [0.149, 0.144, 0.127], "by_temperature_w_per_m_k": {"100 K": 0.13, "150 K": 0.136, "200 K": 0.138, "250 K": 0.139, "300 K": 0.14, "400 K": 0.141, "500 K": 0.141, "600 K": 0.141}}, "run_times": ["r²SCAN+rVV10 relaxation, perturbation theory and Allen–Feldman sums in our DFT code (100 atoms): 1,024 s on 16 vCPUs (AMD EPYC)."]}